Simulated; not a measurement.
{"formula": "InGeSe3", "space_group": "P-31m", "property": "large polarons", "method": {"name": "r²SCAN+rVV10, by Fröhlich's model and Feynman's solution of it, from the band masses, the Born charges and the vibrations at Γ, with the response to a field in r²SCAN", "program": "dft", "known_error": "In our tests on six simple semiconductors and halides, the electrons' coupling lay within 20% of the value that follows from measurements in five (listed by Devreese, arXiv:cond-mat/0004497) and was half of it in CuCl (whose measured phonon we took from memory), and holes, edges of d or f bands and compounds of Pb, Bi or Po weren't tested."}, "notes": ["Spin–orbit coupling is left out. Where the edge is made of the p, d or f levels of In or Se, it can change a mass severalfold, and the other values change with the mass.", "Masses are in electron masses, at the polar phonons' energy from each band edge, and α is the Fröhlich coupling. The model leaves out short-range forces, which can trap a carrier whatever its α.", "Here k is in the reciprocal vectors of the cell that is given."], "caution": "Some of these results are doubtful; see the notes after them.", "structure": {"cell": {"a": 6.6, "c": 6.791}, "sites": [["In", "2c", "1/3", "2/3", 0], ["Ge", "2e", 0, 0, 0.174], ["Se", "6k", 0.3459, 0, 0.2621]], "relaxed_in": "r²SCAN+rVV10", "starting_structure": "a calculated one, made by putting other elements into a structure from the Materials Project or the Crystallography Open Database and relaxing it with the learned potential PET-OMat"}, "values": {"electron_frohlich_coupling": 0.426, "electron_polaron_binding_meV": 9.3, "electron_polaron_mass_m_e": 0.14, "hole_frohlich_coupling": 1.31, "hole_polaron_binding_meV": 29, "hole_polaron_mass_m_e": 1.2, "mean_longitudinal_polar_phonon_meV": 22}, "ground_state": {"method": "r²SCAN+rVV10", "program": "dft", "energy_above_hull_meV_per_atom": 0, "magnetic_order": "none"}, "notes_on_the_results": {"notes": ["ε∞ is 8.20 and ε₀ is 13.8, and 1/ε∞ − 1/ε₀, as a mean over directions, is 0.0460. The longitudinal polar modes that screen most lie between 16 and 37 meV.", "Electrons, at Γ: the conductivity mass is 0.13, and α uses ⟨√m⟩² = 0.14. Summed over the polar modes, α is 0.43, and with a mean phonon of 22 meV the length √(ħ/2mω) is 36.0 Å. The polaron is bound by 9.3 meV, and its mass is 0.14.", "Holes, at a point near k = (0.39, 0.21, 0.12): the conductivity mass is 0.89, and α uses ⟨√m⟩² = 1.2. Summed over the polar modes, α is 1.31, and with a mean phonon of 22 meV the length √(ħ/2mω) is 12.1 Å. The polaron is bound by 29.2 meV, and its mass is 1.2. With the band's anisotropy, the coupling is taken to add to the polaron's mass as α = 1.79 would in a round band. By direction and band, the masses run from about 0.35 to 3.2 or more, so one mass stands for them only roughly.", "With so narrow a calculated gap, ε∞ and a light band's mass can be far off, and the polarons' values with them.", "The remaining notes are on the crystal's structure and ground state.", "At its size, the gap in r²SCAN+rVV10 is typically 20 to 40% too narrow, by our tests, and can be under half the real one."]}, "run_times": {"this_property": ["r²SCAN+rVV10 finite-difference Γ-point phonons with their ground state (10 atoms, 5×5×5 k-mesh): 3.1 min on 16 vCPUs (AMD EPYC).", "r²SCAN DFPT permittivity and Born charges with their ground state (10 atoms, 5×5×5 k-mesh, 8×8×8 k-mesh for the field's response in a reduced basis): 5.0 min on 16 vCPUs (Intel Xeon).", "r²SCAN+rVV10 single point with band energies, 2 runs (10 atoms, 4×4×4 k-mesh): 8 s (bands at 56 k-points) and 18 s (bands at 197 k-points) on 16 vCPUs (AMD EPYC).", "r²SCAN+rVV10 single point with band energies (10 atoms, 4×4×4 k-mesh, bands at 1 k-point): 6 s on 4 vCPUs (AMD EPYC).", "Together these used 2.3 vCPU-hours."]}}